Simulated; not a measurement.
{"property": "the formation energy and dipole of a step, from a vicinal face", "crystal": "bcc Mo", "terrace": "(211)", "step": "the step along [-111]", "vicinal_face": "(312)", "PBEsol_sizes_ang": {"terraces' width": 6.64, "step's period": 2.71, "step's height": 1.28}, "series": ["The step along [-111] on Mo(211), by the terraces' width", "The step along [-111] between (211) terraces, on the (312) faces of bcc crystals, by the crystal"], "method": "Plane-wave PAW DFT in VASP 6.6.1, in r²SCAN+rVV10, PBEsol, RPBE and LDA, with the dataset Mo_pv (made for PBE), a cutoff of 400 eV and 0.3 eV of first-order Methfessel–Paxton smearing, from which the energies are extrapolated to none. In rVV10, b is 11.95. PBEsol relaxed the atoms, keeping their symmetry, until no force passed 0.009 eV/Å, with rough real-space projectors and 42 k-points in the whole zone. Each method's energy is a single point on that structure, stretched to the method's own bulk lattice, on 208 k-points in PBEsol and as dense a mesh in the others. Each slab's energy includes a small correction for the truncation of its Ewald sum. The runs have no spin. There is no spin–orbit, zero-point or thermal term. No reconstruction was tried, though some real faces and edges have one.", "definitions": "A vicinal face is a regular staircase of terraces and steps, each one layer high. The step's energy is the face's energy less that of its terraces, for each period or length of step, so it includes the steps' interaction at this spacing. The terraces' part is read from a straight line through the energies of relaxed flat slabs of 6 to 20 layers, whose single points have 910 k-points, at as many Mo atoms for the area projected on the terrace. That fit, and the mean that gives the terrace's work function, weight the thicker slabs more. The dipole is the fall in the work function from the flat terrace's, times the face's area for each period of step and the vacuum's permittivity, and is positive with its positive end outward. Each slab was cut from the bulk crystal with a centre of inversion, so that its two faces are alike, and no atom is held. Lengths are in Å, and atoms are listed from the outermost in. Neighbours are those within 3.25 Å as cut. An atom's move and the mean change in its distances to them are from the slab as cut. Its d centre is the mean energy of its filled d states, relative to the Fermi level.", "known_errors": "This method missed our check against 13 measured step energies, some of which are free energies at high temperature. r²SCAN+rVV10's median error was 17% (PBEsol 11%, LDA 14%, RPBE 41%), within our mark of 20%, but only 61% of clearly different pairs came in the right order, where we asked for 80%. Its eight values on Cu, Ag, Pt and Pb were all within 20%, and two on TiN(100) within 31%. On Nb(110) it was five times the measured value, whose surface probably held oxygen. Its dipoles were 28% under the measured one on Cu(111), and 76% under on Pt(111). In PBEsol tests, steps' energies on Cu(111), Cu(100), Ru(0001), Mo(110) and Ir(111) stayed within ±1.5% in slabs 16 to 24 Å thick. Al's were up to 17% higher at 18 Å than at 24 Å with a denser k-mesh and wider smearing, and their dipoles were up to 3.5 times as large, or of the other sign. From 24 to 36 Å, four of Al's then stayed within ±3%, though their dipoles still moved by 10 to 28%. One on Ir(110) varied by ±9% from 18 to 30 Å, one on Pb(100) by ±10% from 18 to 24 Å, and one on Pb(111) by ±13% from 18 to 36 Å. On wide terraces of Cu and Ag, a k-mesh 1.7 times as dense each way moved them by 1 to 3%. Relaxing in each method moved those on Cu, Ru, Mo and TiN(100) by at most 0.5%. None of 13 steps found a lower structure when shaken in a cell twice as long.", "step_energy_meV_per_period": {"r²SCAN+rVV10": 196, "PBEsol": 173, "RPBE": 166, "LDA": 176}, "step_energy_meV_per_ang": {"r²SCAN+rVV10": 71.7, "PBEsol": 64.0, "RPBE": 60.5, "LDA": 65.2}, "agreement": "The methods agree on its sign, and their range is 16% of their mean.", "changes_in_PBEsol's_energy_per_period_in_numerical_checks": {"a slab about 13 Å thick in place of 18": "+9 meV (5%)", "a k-mesh about 1.25 times as coarse each way": "+2 meV (1%)", "the two flat slabs of the nearest thicknesses in place of the line through all": "-6 meV (4%)"}, "trial_with_spin": "In r²SCAN+rVV10, on the relaxation's k-mesh and begun with 1 μB on each transition-metal atom, the thinner slab kept no moment over 0.05 μB.", "vicinal_face's_surface_energy_J_per_m2": {"r²SCAN+rVV10": 3.597, "PBEsol": 3.375, "RPBE": 2.839, "LDA": 3.475}, "vicinal_face's_work_function_eV": {"r²SCAN+rVV10": 4.3, "PBEsol": 4.29, "RPBE": 4.03, "LDA": 4.5}, "step_dipole_debye_per_period": {"r²SCAN+rVV10": -0.054, "PBEsol": -0.057, "RPBE": -0.058, "LDA": -0.056}, "change_in_PBEsol's_dipole_on_the_thinner_slab": "+0.001 debye (2%)", "in_PBEsol": {"missing_neighbours_per_period_beyond_the_terraces'": 0.0, "estimate_from_the_terrace's_energy_and_square_roots_of_neighbour_counts_meV_per_period": -33, "fall_in_the_step's_energy_by_relaxation_meV_per_period": -66, "slab": {"face": "(312)", "atoms": {"Mo": 21}, "thickness_in_the_terrace's_layers": 14.0, "cell_ang": [[2.709, 0.0, 0.0], [0.903, 6.757, 0.0], [0.0, 0.0, 28.7]], "upper_face's_atoms_that_lack_neighbours": ["Mo at 2.68 2.93 22.52; 8 neighbours; moved by -0.03 +0.03 -0.19; bonds -2.9%; d centre -2.18 eV", "Mo at 0.85 5.31 21.79; 10 neighbours; moved by -0.05 +0.00 -0.09; bonds -1.7%; d centre -2.38 eV", "Mo at 0.90 0.96 21.08; 12 neighbours; moved by +0.00 -0.01 +0.04; bonds -0.7%; d centre -2.53 eV"]}}, "terrace's_surface_energy_J_per_m2": {"r²SCAN+rVV10": 3.491, "PBEsol": 3.283, "RPBE": 2.747, "LDA": 3.381}, "terrace's_work_function_eV": {"r²SCAN+rVV10": 4.19, "PBEsol": 4.18, "RPBE": 3.92, "LDA": 4.39}, "bulk_lattices_ang": {"r²SCAN+rVV10": {"a": 3.149}, "PBEsol": {"a": 3.128}, "RPBE": {"a": 3.174}, "LDA": {"a": 3.113}}, "run_times": ["r²SCAN+rVV10 fit of a bulk lattice, in VASP (1 atoms): 108 s on 16 vCPUs (AMD EPYC).", "PBEsol fit of a bulk lattice, in VASP (1 atoms): 34 s on 16 vCPUs (AMD EPYC).", "RPBE fit of a bulk lattice, in VASP (1 atoms): 27 s on 16 vCPUs (Intel Xeon).", "LDA fit of a bulk lattice, in VASP (1 atoms): 26 s on 16 vCPUs (Intel Xeon).", "PBEsol relaxation of a slab, in VASP, 17 runs (6 to 21 atoms): 292 to 5,462 s each on 16 vCPUs (AMD EPYC, Intel Xeon).", "r²SCAN+rVV10 single point of a slab, in VASP, 17 runs (6 to 21 atoms): 700 to 6,709 s each on 16 vCPUs (AMD EPYC).", "PBEsol single point of a slab, in VASP, 21 runs (6 to 21 atoms): 242 to 5,190 s each on 16 vCPUs (AMD EPYC).", "RPBE single point of a slab, in VASP, 17 runs (6 to 21 atoms): 222 to 4,113 s each on 16 vCPUs (AMD EPYC).", "LDA single point of a slab, in VASP, 19 runs (6 to 21 atoms): 207 to 3,438 s each on 16 vCPUs (AMD EPYC, Intel Xeon)."]}